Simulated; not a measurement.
{"formula": "CeRu2Si2", "space_group": "I4/mmm", "property": "relaxed structure and ground state", "method": {"name": "LDA", "program": "dft", "in_general": "The crystal is relaxed with density functional theory in a plane-wave PAW code, using LDA, the local density approximation, with spin. DFT starts from a learned potential's guess (PET-MAD or PET-OMat) where that lies near the starting structure, and from the starting structure too where the guess goes far. A few collinear magnetic orders are tried wherever a moment survives, and the relaxation keeps the starting symmetry unless such an order lowers it. All this is at 0 K, for perfectly ordered crystals, without zero-point energy, spin–orbit coupling, a Hubbard U or long-range dispersion forces.", "caveats": ["Its PAW files were made for PBE, and in tests two programs' LDA formation energies typically differed by 0.01 eV per atom, and by 0.02 in oxides."]}, "notes": ["Ce's 4f electrons are in the valence. Functionals often place such levels poorly, and we haven't tested LDA on them."], "values": {"volume_Å3_per_atom": 16.26, "density_g_per_cm3": 8.14, "formation_energy_eV_per_atom": -0.851, "band_gap_eV": 0.0, "magnetic_order": "none"}, "structure": {"cell": {"a": 4.129, "c": 9.533}, "sites": [["Ce", "2a", 0, 0, 0], ["Ru", "4d", 0, 0.5, 0.25], ["Si", "4e", 0, 0, 0.3685]], "relaxed_in": "LDA", "starting_structure": "a measured one from the Crystallography Open Database", "before_relaxation": {"space_group": "I4/mmm", "cell": {"a": 4.185, "c": 9.794}, "sites": [["Ce", "2a", 0, 0, 0], ["Ru", "4d", 0, 0.5, 0.25], ["Si", "4e", 0, 0, 0.3684]]}}, "measured": ["Measured at an unlisted temperature: a = 4.185 Å and c = 9.794 Å (Lejay et al., Journal of Crystal Growth 130, 238, 1993; COD 1527725). The relaxed volume is 5.2% smaller. In the measured cell, the relaxed fractional coordinates put every atom within 0.01 Å of its measured place."], "notes_on_the_results": {"notes": ["Relaxed CeRu₂Si₂: space group I4/mmm, 5 atoms in the primitive cell, 16.26 Å³ per atom, 8.14 g/cm³", "Neighbours: Ce has 8 Ru at 3.15 Å and 8 Si at 3.18 Å [2 more Si at 3.51 Å]. Ru has 4 Si at 2.35 Å, 4 Ru at 2.92 Å and 4 Ce at 3.15 Å. Si has 4 Ru at 2.35 Å, 1 Si at 2.51 Å and 4 Ce at 3.18 Å [1 more Ce at 3.51 Å].", "Formation energy: −0.851 eV per atom, from fcc Ce (space group Fm-3m), hcp Ru (space group P6_3/mmc) and Si (space group Fd-3m).", "Magnetism: no moments. No lower state came from starting with parallel or opposed spins.", "Band gap (LDA): none, so it is a metal. The density of states at the Fermi level, averaged over about 0.1 eV, is 1.08 per eV per atom."]}, "run_times": {"this_calculation": ["LDA single point, 17 runs: from 1 s (5 atoms, 400 k-points, light settings) to 48 s (10 atoms, 216 k-points, spin-polarised, light settings) on 4 vCPUs, summing to 4.0 min.", "LDA relaxation (5 atoms, 512 k-points, 6 steps): 12 s on 4 vCPUs (AMD EPYC).", "LDA single point with band energies (5 atoms, 512 k-points, bands at 284 k-points): 5 s on 4 vCPUs (AMD EPYC).", "Together these used 17 vCPU-minutes."]}}